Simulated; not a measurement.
{"formula": "Sr2US4", "space_group": "Pbam", "property": "band gap", "method": {"name": "HSE06, without phonons or spin–orbit coupling", "program": "dft", "known_error": "We have no test on such magnets, and in our tests on four magnetic dioxides of actinides HSE06 missed the measured gap by 0.3 eV on average."}, "notes": ["The least direct gap is taken within one spin.", "HSE06's band edges were sought on its k-mesh, at points where the ground state's bands lie at or near their edges, and where its own levels pointed to a narrower gap. So a place that symmetry doesn't fix is usually taken from those bands, and is only rough.", "HSE06 with spin–orbit coupling isn't set up here for magnets.", "Spin–orbit coupling, which is left out, splits a partly filled f shell, and may change this gap markedly.", "Coordinates of k are in the reciprocal axes of the conventional cell.", "The remaining notes are on the crystal's structure and ground state.", "A partly filled 5f shell has several states in r²SCAN, and a calculation can end in one that is up to 0.1 eV per atom above the lowest, with another gap and another ranking of the magnetic orders.", "The ground state's moments on uranium are the spins alone, without the orbital moments that spin–orbit coupling brings. The real moments on uranium, and their order, may be quite different, or they may vanish.", "r²SCAN puts the filled 5f levels of uranium too high and the empty ones too low, so the real gap may be much wider than r²SCAN's.", "r²SCAN+rVV10 can choose the wrong magnetic order, or give one to a crystal that really has none."], "caution": "The crystal's structure or ground state is in some doubt; see the notes after the results.", "structure": {"cell": {"a": 7.336, "b": 11.992, "c": 4.227}, "sites": [["Sr", "4g", 0.0837, 0.3176, 0], ["U", "2b", 0, 0, 0.5], ["S", "4g", 0.2314, 0.0483, 0], ["S", "4h", 0.1346, 0.795, 0.5]], "relaxed_in": "r²SCAN+rVV10", "starting_structure": "a calculated one from the Alexandria database"}, "values": {"band_gap_eV": 2.48, "gap_type": "indirect", "valence_top_at": "zone-boundary point k = (0.5, 0.5, 0)", "conduction_bottom_at": "zone-boundary point k = (0, 0, 0.5)", "least_direct_gap_eV": 2.58, "least_direct_gap_at": "near k = (0.26, 0.06, 0.5)", "band_gap_with_spin_orbit_eV": null}, "ground_state": {"method": "r²SCAN+rVV10", "program": "dft", "energy_above_hull_meV_per_atom": 13, "band_gap_eV": 0.59, "band_gap_with_spin_orbit_eV": 0.48, "magnetic_order": "ferromagnetic", "kind_of_order_is_decided_in_this_method": false}, "notes_on_the_results": {"notes": ["Both edges belong to the majority spin.", "The remaining notes are on the crystal's structure and ground state.", "The magnetic order is undecided, since the lowest states are too close to rank with confidence.", "The gap depends on the order: in r²SCAN+rVV10 and on the same k-points, another state, with opposed spins and no net moment, has a gap that is 0.05 eV wider.", "A run with spin–orbit coupling can settle in several states, so it was started both afresh and from the saved density of a run without the coupling. The start from the density gives the values with the coupling, since it ended 29 meV per uranium atom below the fresh start, which had no gap, or one under 0.05 eV. These starts can't rule out a still lower state. Each run that read the density was on the DFT code, and its time includes a repeat of the run that saved it."]}, "run_times": {"this_property": ["HSE06 single point with band energies, 2 runs (14 atoms, 30 k-points, bands at 9 k-points, spin-polarised): 12 to 16 min each on 16 vCPUs (Intel Xeon).", "PBEsol+U single point, 2 runs (14 atoms, 6 k-points, spin-polarised): 18 to 53 s each on 4 vCPUs (Intel Xeon).", "PBEsol+U search for the lowest filling of the orbitals (14 atoms, 6 k-points, spin-polarised, light settings): 3.5 min on 4 vCPUs (Intel Xeon).", "Together these used 7.9 vCPU-hours."]}}